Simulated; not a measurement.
{"property": "capture of carriers at a defect's level", "host": "crystalline InGaZnO₄, with Ga and Zn ordered in rows", "formula": "InGaZnO4", "space_group": "P2/m", "defect": "Hf on a site of In next to a vacancy of Zn", "symbol": "Hf_In–v_Zn", "level": "(+2/+1)", "lies_on": "site 1 of In's 2 kinds (6 O at a mean 2.19 Å in the crystal)", "series": ["Capture at the levels of Hf_In–v_Zn in crystalline InGaZnO₄, with Ga and Zn ordered in rows", "Capture at the (+2/+1) level of Hf_In in crystalline InGaZnO₄, with Ga and Zn ordered in rows, alone and with a neighbouring defect", "Capture at the (+2/+1) level of v_Zn in crystalline InGaZnO₄, with Ga and Zn ordered in rows, alone and with a neighbouring defect"], "method": "Every value is calculated by DFT, and not measured, in our plane-wave PAW DFT code. Each is under its method's name: the screened hybrid HSE06; DD-r²SCAN, which is r²SCAN with a share of 1/ε∞ = 0.247 of unscreened exact exchange; the middle-range hybrid HISS; or plain r²SCAN, whose gap is too narrow. The cell has 168 sites, on r²SCAN's lattice, with one mean-value k-point and smooth cutoffs centred on 510 eV (HSE06 and HISS) and 540 eV (DD-r²SCAN and r²SCAN). Each charge's start came from a search of many sites, shapes and spins in r²SCAN and HSE06, on an earlier build. HSE06 relaxed those starts. To find two states that a downhill path joins, one charge's structure is then given the other charge and relaxed. Each method relaxed both states at those spins, and followed each along the line through the minima, with closed shells kept unpolarised. Lower electronic states were searched for at both minima's structures, and not at the other points. The points take a looser SCF tolerance than the default, which moved a test's energy by under 0.2 meV. Where the carrier leaves its orbital on the defect, the difference of the two curves is extended as a straight line. Levels have Kumagai and Oba's correction (Phys. Rev. B 89, 195205), and count from that method's own band edges. The ions beyond the cell are added, as a second vibration that a point charge displaces, to the relaxation energies, Huang–Rhys factors, light, barriers and cross-sections. Cross-sections follow Alkauskas, Yan and Van de Walle (Phys. Rev. B 90, 075202), on each method's anharmonic curves. All take HSE06's electron–phonon coupling with the bands within 26 meV of the edge, uncorrected for the cell's charge, and a point charge's Sommerfeld factor at HSE06's harmonic mean mass. That analysis is by our own code. There is no spin–orbit coupling, dispersion term, vibrational entropy or narrowing of the gap by vibrations.", "lab_check": {"result": "This kind missed most of the marks that were set before it was compared with measurements. Only its levels passed. The figures are HSE06's, mostly for Si, Ge and GaN, and no gate oxide or silicon nitride was checked.", "levels": "Passed in HSE06 and DD-r²SCAN, and missed in the other two. 55 of 57 were found, and missed by 0.13 eV on average (10% of the gap), and by up to 0.67. DD-r²SCAN's missed by 0.13, HISS's by 0.18 and r²SCAN's by 0.28. Differences within a host missed by 0.14 eV, which is 90% of their mean size, though those over 0.2 eV had the right sign in 93% of pairs. The only three in oxides (Ga₂O₃ and ZnO) were all about 0.4 eV too shallow (34 to 71% of their depth). HSE06's gaps of GaN and AlN are 8% too narrow, and the other hybrids' 5 to 16% too wide. Oxides' gaps may be further off.", "relaxation_energies": "Missed. 20 were too large by 0.17 eV on average (53% of the measured mean), as an offset and not a factor, and the other hybrids' were larger still. In GaN about 0.07 eV of that comes from how the measured ones are defined. Changes within a host were good to 28%, and those over 0.1 eV had the right sign in 96% of pairs. Ten phonon energies were 37% too low, largely as they leave out the ions beyond the cell.", "light": "Missed. All 16 energies were too low, by 0.45 eV on average (17%; DD-r²SCAN's missed by 12% and HISS's by 11%) and by up to 1.3 in ZnO, though changes over 0.2 eV within a host all had the right sign. Ten widths in GaN were within 11% on average, but their order was unreliable.", "cross_sections": "Missed badly. 30 of 44 got a value. The 16 that release under three times their relaxation energy were off by a median factor of 10, and by up to 10⁵. The other 14 were off by a median factor of about 6,000, and by up to 10¹⁰ or more, nearly all too low, as were all 7 at attractive centres.", "barriers": "Missed. The cross-sections' own had a value for only 11, which missed by 0.02 eV on average, or as much as their size. Of the 16 classical barriers on the curves, 8 were under 0.1 eV, and the rest were 0.12 to 2.3 eV. So a high barrier or a small cross-section here doesn't show that the real capture is slow."}, "known_error": "A random sample, of 69 levels of 25 defects, was repeated in HSE06 in a cell about twice as large, at one k-point. In gaps over 2 eV the levels moved by 0.3% of the gap on average, the relaxation energies by 1.5% of their mean and the barriers by 5% of theirs. In narrower gaps those were 1.3%, 7% and 27%, the last mostly in a few cases. Cross-sections typically moved under twofold, but at worst by over 10⁵ (in Ge). By the later, fuller set of those repeats, about one in nine distances between the minima, and one in seven Huang–Rhys factors, moved by 10% or more. Searching 26 crossings in all coordinates changed their barriers by about 20% of their mean, and lowered 5 by over 0.1 eV. In a small cell, VASP's HSE06 repeated 172 sums of the two relaxation energies to 0.3% of their mean in the wider gaps, and to 0.5% in the narrower. In one more it ended in another electronic state, and was 55% higher. A barrier that rests on an extended curve is rough. Searching 61 defects again, with three times the random moves, found a lower state at 7 of their 183 stable charges (4%).", "definitions": "Q is the mass-weighted distance along the straight line from the higher charge's minimum (x = 0) to the lower's (x = 1). A charge's relaxation energy is its energy at the other's structure above its own minimum. Its phonon energy is from the cell's curvature along Q about that minimum, and its Huang–Rhys factor counts the phonons in its relaxation. A barrier on the curves is the least classical energy at which the two states meet, with the carrier at its band's edge. Tunnelling or a crossing off the line can make a real activation energy far lower, and a repulsive centre's field adds to it. Marcus's is (released − λ)²/4λ, for the mean relaxation energy λ, where the two are within twofold. A capture is inverted if it releases more than the final charge's relaxation energy. Light's energies are vertical ones, between the level and that band's edge. They're given where they lie in the gap and both charges keep the carrier on the defect, and don't show that it glows. A width is at half height, for a Gaussian. It takes one vibration along the line for all those in the cell, and so is narrower than they would give wherever soft and stiff ones both take part. A cross-section is for direct capture by many phonons alone, into one final structure, and is the coefficient over √(3kT/m), with the density-of-states mass. It leaves out capture through excited or hydrogen-like states, other vibrations, Auger capture and light, so a real one can be far larger. The carrier is taken to be in its band, though many oxides trap holes by themselves. A host's atom between the sites, with an empty site beside it, has sometimes just swung aside by about 1 Å, with its bonds whole. A small v is a vacancy.", "notes_with_values_in_HSE06_unless_they_name_another_method": ["Some of these results are doubtful; see the notes after them."], "band_gap_eV": {"HSE06": 3.02, "DD-r²SCAN": 4.08, "HISS": 4.04, "r²SCAN": 1.79}, "level_above_valence_band_eV": {"HSE06": 0.34, "DD-r²SCAN": 0.99, "HISS": 0.87, "r²SCAN": -0.18}, "distance_between_the_minima_u½Å": {"HSE06": 2.92, "DD-r²SCAN": 3.19, "HISS": 3.26, "r²SCAN": 3.27}, "longest_move_of_an_atom_Å": {"HSE06": 0.19, "DD-r²SCAN": 0.21, "HISS": 0.22, "r²SCAN": 0.22}, "part_of_each_relaxation_energy_from_ions_beyond_the_cell_eV": 0.26, "states": [{"charge": 2, "net_spin_μB": 1, "structure_in_HSE06": "One O lies between the sites, with 1 O at 1.45 Å and 1 Hf at 2.10 Å. One Hf lies on a 6-fold site of In, with 7 O at 2.04 to 2.48 Å. A 5-fold site of Zn is empty, 1.72 Å from the O and 3.82 Å from the Hf. A 4-fold site of O is empty, 1.06 Å from the O and 2.40 Å from the Hf. The two empty sites are 1.98 Å apart. Those two atoms are 2.10 Å apart.", "relaxation_is_a_rough_one_from_an_extended_curve_in": "r²SCAN", "relaxation_energy_eV": {"HSE06": 0.72, "DD-r²SCAN": 1.01, "HISS": 1.16, "r²SCAN": 0.77}, "phonon_energy_meV": {"HSE06": 26, "DD-r²SCAN": 27, "HISS": 28, "r²SCAN": 26}, "Huang_Rhys_factor": {"HSE06": 22.0, "DD-r²SCAN": 32.0, "HISS": 36.0, "r²SCAN": 24.0}}, {"charge": 1, "net_spin_μB": 0, "structure_in_HSE06": "One O lies between the sites, with 1 O at 1.45 Å and 1 Hf at 2.09 Å. One Hf lies on a 6-fold site of In, with 7 O at 2.04 to 2.47 Å. A 5-fold site of Zn is empty, 1.74 Å from the O and 3.83 Å from the Hf. A 4-fold site of O is empty, 1.06 Å from the O and 2.41 Å from the Hf. The two empty sites are 1.98 Å apart. Those two atoms are 2.09 Å apart.", "relaxation_energy_eV": {"HSE06": 1.18, "DD-r²SCAN": 1.34, "HISS": 1.42, "r²SCAN": 1.38}, "phonon_energy_meV": {"HSE06": 32, "DD-r²SCAN": 32, "HISS": 32, "r²SCAN": 30}, "Huang_Rhys_factor": {"HSE06": 33.0, "DD-r²SCAN": 38.0, "HISS": 40.0, "r²SCAN": 40.0}}], "electron_capture": {"reaction": "Hf_In–v_Zn(+2) + e⁻ → Hf_In–v_Zn(+1)", "centre": "attractive", "energy_released_eV": {"HSE06": 2.68, "DD-r²SCAN": 3.09, "HISS": 3.17, "r²SCAN": 1.97}, "barrier_on_the_curves_eV": {"r²SCAN": 0.06}, "Marcus's_barrier_eV": {"HSE06": 0.79, "DD-r²SCAN": 0.79, "HISS": 0.68, "r²SCAN": 0.19}, "emitted_light_eV": {"HSE06": 1.5, "DD-r²SCAN": 1.76, "HISS": 1.75, "r²SCAN": 0.6}, "its_width_at_0_K_eV": {"HSE06": 0.51, "DD-r²SCAN": 0.53, "HISS": 0.54}, "doubts_on_the_cross_section": "The coupling along the line is very weak, as it is where symmetry forbids it, so other vibrations, or a band just past the edge, may carry the capture. An attractive centre often captures much faster through its hydrogen-like states.", "direct_multiphonon_cross_section_at_300_K_cm²": {"HSE06": 2.7e-21, "DD-r²SCAN": 7.9e-23, "HISS": 1.2e-22, "r²SCAN": 9.3e-18}, "its_range_among_the_hybrids_in_decades": 1.5, "in_HSE06": {"coupling_eV_per_u½Å": 0.0032, "coupling_taken_at": "Hf_In–v_Zn(+2)", "Sommerfeld_factor_at_300_K": 14.0, "coefficient_at_300_K_cm³_per_s": 6.3e-14, "cross_section_cm²": {"150 K": 1.2e-22, "450 K": 2.8e-20}, "its_activation_energy_near_300_K_eV": 0.15}}, "hole_capture": {"reaction": "Hf_In–v_Zn(+1) + h⁺ → Hf_In–v_Zn(+2)", "centre": "repulsive", "energy_released_eV": {"HSE06": 0.34, "DD-r²SCAN": 0.99, "HISS": 0.87, "r²SCAN": -0.18}, "barrier_rests_on_an_extended_curve_in": "HSE06, DD-r²SCAN and r²SCAN", "barrier_on_the_curves_eV": {"HSE06": 0.09, "DD-r²SCAN": 0.0, "HISS": 0.03}, "Marcus's_barrier_eV": {"HSE06": 0.1, "DD-r²SCAN": 0.01, "HISS": 0.03, "r²SCAN": 0.37}, "absorbed_light_that_frees_the_carrier_eV": {"HSE06": 1.52, "DD-r²SCAN": 2.32, "HISS": 2.29, "r²SCAN": 1.19}, "direct_multiphonon_cross_section_at_300_K_cm²": {"HSE06": 3.2e-19, "DD-r²SCAN": 8.5e-18, "HISS": 3.8e-18, "r²SCAN": 1.1e-23}, "its_range_among_the_hybrids_in_decades": 1.4, "in_HSE06": {"coupling_eV_per_u½Å": 0.021, "coupling_taken_at": "Hf_In–v_Zn(+2)", "Sommerfeld_factor_at_300_K": 0.00055, "coefficient_at_300_K_cm³_per_s": 2.6e-12, "cross_section_cm²": {"150 K": 9.4e-21, "450 K": 1.7e-18}, "its_activation_energy_near_300_K_eV": 0.12}}, "agreement_between_methods": {"the_level_lies": {"in the gap's lower half": "HSE06, DD-r²SCAN and HISS", "outside the gap": "r²SCAN"}, "the_lower_barrier_on_the_curves_is": {"the hole's": "HSE06, DD-r²SCAN and HISS", "the electron's": "r²SCAN"}, "the_electron's_capture_is": {"inverted": "HSE06, DD-r²SCAN, HISS and r²SCAN"}, "the_hole's_capture_is": {"not inverted": "HSE06, DD-r²SCAN, HISS and r²SCAN"}, "range_of_λ_among_the_hybrids_as_percent_of_its_mean": 30}, "atoms_in_HSE06": {"orbital_that_takes_the_carrier": "By Löwdin's projections at x = 0.5 and one k-point, which can make like atoms differ, it has 61% on O7 (mostly p), 7% on O13 (mostly p) and 6% on O12 (mostly p), and 4% on the half of the atoms that is furthest from the defect.", "bonds_and_near_distances_that_change_most_Å_from_+2_to_+1": ["Zn1–O7 2.410 → 2.144", "Zn1–O14 1.963 → 2.091", "Ga1–O7 1.930 → 1.831", "Ga2–O7 1.933 → 1.834", "Ga1–O13 2.088 → 2.160", "Ga2–O12 2.079 → 2.136", "O1–O7 3.208 → 3.260", "O1–O10 3.970 → 4.012", "O10–O2 3.104 → 3.134"], "shortest_distances_between_a_vacancy's_neighbours_Å": ["O–O 1.45 → 1.45 (3.07 in the perfect crystal)", "O–O 2.85 → 2.86 (2.72 in the perfect crystal)", "O–O 3.12 → 3.10 (2.92 in the perfect crystal)", "O–O 3.10 → 3.13 (2.72 in the perfect crystal)", "O–O 3.21 → 3.22 (3.07 in the perfect crystal)", "O–O 3.21 → 3.26 (2.97 in the perfect crystal)"], "columns": "atom | place at x = 0, in Å from the defect's middle | move to x = 1, in Å | moments at x = 0 and 1, in μB | Bader charges likewise", "nearest_atoms": ["Hf1 | 1.12 -0.66 -1.57 | 0.00 0.00 -0.01 | 0.00 0.00 | 2.75 2.75", "O1 | 0.17 -0.06 0.20 | 0.02 0.01 -0.01 | 0.01 0.00 | -0.70 -0.70", "O2 | 0.84 -0.42 1.43 | 0.01 0.01 -0.01 | 0.00 0.00 | -0.70 -0.70", "O3 | 2.79 -1.58 -2.29 | 0.00 0.00 0.00 | 0.00 0.00 | -1.33 -1.33", "O4 | 0.94 1.33 -2.19 | 0.00 0.00 0.00 | 0.00 0.00 | -1.33 -1.33", "O5 | -0.57 2.42 2.09 | 0.00 0.01 0.01 | 0.00 0.00 | -1.31 -1.31", "O6 | -0.70 -1.50 -2.25 | -0.01 0.01 0.01 | 0.00 0.00 | -1.34 -1.35", "O7 | -2.49 -0.70 1.89 | 0.01 0.01 0.07 | 0.76 0.00 | -0.81 -1.32", "O8 | 1.07 -2.51 -0.42 | 0.00 0.00 0.00 | 0.00 0.00 | -1.33 -1.33", "O9 | 2.72 0.34 -0.35 | 0.01 0.00 0.00 | 0.00 0.00 | -1.35 -1.35", "In1 | -2.40 -0.66 -1.34 | 0.00 -0.01 0.10 | 0.00 0.00 | 1.96 1.96", "In2 | -0.62 2.41 -1.29 | 0.00 -0.01 0.01 | 0.00 0.00 | 1.96 1.96", "O10 | -0.56 0.39 4.08 | 0.03 0.02 0.03 | 0.01 0.00 | -1.31 -1.32", "O11 | 0.97 -0.64 -4.04 | 0.00 0.00 0.01 | 0.00 0.00 | -1.35 -1.35", "Zn1 | -2.24 -0.56 4.28 | -0.01 -0.01 -0.19 | 0.02 0.00 | 1.36 1.37", "Ga1 | -4.06 0.40 1.73 | 0.09 -0.07 0.02 | 0.01 0.00 | 2.00 1.99", "Ga2 | -2.33 -2.62 1.74 | -0.01 0.11 0.02 | 0.01 0.00 | 2.00 2.00", "O12 | -2.34 -2.49 3.82 | 0.01 -0.08 0.08 | 0.05 0.00 | -1.31 -1.34", "O13 | -3.96 0.31 3.82 | -0.07 0.04 0.10 | 0.05 0.00 | -1.31 -1.34", "O14 | -2.25 -0.58 6.25 | 0.00 0.00 -0.06 | 0.01 0.00 | -1.30 -1.30"]}, "curves_in_HSE06": {"columns": "x | Q in u½Å | the cell's energy in eV above its own minimum, of Hf_In–v_Zn(+2) | of Hf_In–v_Zn(+1). Brackets mark a point that the curve leaves out, as one charge's electrons are changing their state there or before it, and a dash one that wasn't obtained.", "points": ["-1.87 | -5.48 | 2.605 | 6.369", "-1.39 | -4.05 | 1.404 | 4.619", "-0.92 | -2.69 | 0.607 | 3.118", "-0.47 | -1.37 | 0.154 | 1.896", "0.00 | 0.00 | 0.000 | 0.917", "0.25 | 0.73 | 0.041 | 0.528", "0.50 | 1.46 | 0.155 | 0.240", "0.75 | 2.19 | 0.315 | 0.062", "1.00 | 2.92 | (0.462) | 0.000", "1.38 | 4.03 | (0.713) | 0.152", "1.75 | 5.10 | (1.210) | 0.618", "2.10 | 6.15 | – | 1.423", "2.46 | 7.18 | – | 2.632"]}, "host_crystal": {"primitive_cell_Å": ["6.6346 0.0248 0.0275", "-1.6479 2.8543 0.0000", "1.6985 0.9806 8.6074"], "supercell_matrix": [[-2, -3, 1], [0, 3, -1], [-1, -3, -1]], "nearest_image_Å": 13.2, "means_over_directions_in_r²SCAN": {"optical_permittivity": 4.05, "static_permittivity": 11.9, "mean_longitudinal_optical_phonon_meV": 70}, "masses_of_one_band_and_valley_in_HSE06": {"electron": {"density_of_states": 0.25, "harmonic_mean": 0.25}, "hole": {"density_of_states": 2.1, "harmonic_mean": 1.7}}}, "notes_on_the_results": {"notes_with_values_in_HSE06_unless_they_name_another_method": ["The search for starts, in HSE06 or r²SCAN, met a state a little under its own lowest Hf_In–v_Zn(+2), at this charge or another, in which the host had rearranged further or another defect had formed. That state wasn't taken as a start.", "In the search for starts this pair at +2 lay above its separated parts at every Fermi level, so there it isn't bound, and would last only while they can't move.", "In HSE06 and DD-r²SCAN the carrier changes its orbital on the defect between the minima. The curves keep to one orbital, so barriers beyond that change are less sure.", "In r²SCAN the level lies outside the gap, so one of the two charges would give up its carrier to a band."]}, "run_times": ["HSE06 relaxation and search for lower electronic states in our DFT code, 3 runs (167 atoms): 29 to 36 s each on one H100.", "HSE06 in our DFT code: both charges' relaxations, the points of both curves, and the searches for lower electronic states (167 atoms): 233 s on one H100.", "HSE06 relaxation of the perfect supercell, and band edges in the primitive cell, in our DFT code (168 atoms): 20 s on one H200.", "HSE06 electron–phonon couplings with the band edges in our DFT code (167 atoms): 172 s on one H100.", "DD-r²SCAN in our DFT code: both charges' relaxations, the points of both curves, and the searches for lower electronic states (167 atoms): 310 s on one H100.", "DD-r²SCAN relaxation of the perfect supercell, and band edges in the primitive cell, in our DFT code (168 atoms): 27 s on one H200.", "HISS in our DFT code: both charges' relaxations, the points of both curves, and the searches for lower electronic states (167 atoms): 341 s on one H100.", "HISS relaxation of the perfect supercell, and band edges in the primitive cell, in our DFT code (168 atoms): 41 s on one H200.", "r²SCAN in our DFT code: both charges' relaxations, the points of both curves, and the searches for lower electronic states (167 atoms): 1,347 s on 32 vCPUs (AMD EPYC 9755).", "r²SCAN relaxation of the perfect supercell, and band edges in the primitive cell, in our DFT code (168 atoms): 18 s on 32 vCPUs (AMD EPYC)."]}